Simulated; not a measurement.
{"formula": "Rb3Zn2MnF9", "space_group": "P-3m1", "property": "electric field gradients and quadrupole couplings", "method": {"name": "r²SCAN+U (U = 1.7 eV on Mn)", "program": "dft", "known_error": "In our tests on 74 crystals, none a known magnet or with a U, 83 quadrupole couplings lay typically 10% from the measured ones, but small ones can be far off, and in four salts with nearly degenerate d orbitals Fe's Mössbauer splittings were mostly 1.6 to 3 times too large."}, "notes": ["The gradients are for atoms at rest. Vzz is the tensor's principal value of largest size. A coupling is the size of eQVzz/h, for the isotope's tabulated quadrupole moment Q (Stone, IAEA, INDC(NDS)-0833, 2021). A site's number counts its element's sites in the structure's order.", "The gradients are those of the magnetic state, whose order, uneven filling of the orbitals or slight distortion can give a site a gradient or an asymmetry that the structure's symmetry forbids. Where it makes a site's atoms differ, the largest is given. An NQR line leaves out the hyperfine field of that order, which would split it.", "The remaining notes are on the crystal's structure and ground state.", "In our tests on five chlorides and bromides, the gap in r²SCAN with a U was up to 1.5 eV too narrow. We have tested no fluoride, whose gap may be several eV too narrow.", "r²SCAN+U can choose the wrong magnetic order, or give one to a crystal that really has none."], "values": {"sites": {"Rb1": {"Vzz_1e21_V_per_m2": 0.61, "asymmetry": 0.0, "isotope": "87Rb", "quadrupole_coupling_size_MHz": 1.97, "highest_NQR_line_MHz": 0.984}, "Rb2": {"Vzz_1e21_V_per_m2": -0.27, "asymmetry": 0.0, "isotope": "87Rb", "quadrupole_coupling_size_MHz": 0.873, "highest_NQR_line_MHz": 0.436}, "Zn": {"Vzz_1e21_V_per_m2": 0.07, "asymmetry": 0.07, "isotope": "67Zn", "quadrupole_coupling_size_MHz": 0.207, "highest_NQR_line_MHz": 0.062}, "Mn": {"Vzz_1e21_V_per_m2": -0.166, "asymmetry": 0.02, "Vzz_axis": "along c", "isotope": "55Mn", "quadrupole_coupling_size_MHz": 1.32, "highest_NQR_line_MHz": 0.397}, "F1": {"Vzz_1e21_V_per_m2": 9.94, "asymmetry": 0.0}, "F2": {"Vzz_1e21_V_per_m2": 8.33, "asymmetry": 0.0}}}, "structure": {"cell": {"a": 5.869, "c": 7.191}, "sites": [["Rb", "1a", 0, 0, 0], ["Rb", "2d", "1/3", "2/3", 0.3318], ["Zn", "2d", "1/3", "2/3", 0.8371], ["Mn", "1b", 0, 0, 0.5], ["F", "3e", 0.5, 0, 0], ["F", "6i", 0.1701, 0.8299, 0.6715]], "relaxed_in": "r²SCAN+U (U = 1.7 eV on Mn)", "starting_structure": "a calculated one from the Alexandria database"}, "ground_state": {"method": "r²SCAN+U", "program": "dft", "energy_above_hull_meV_per_atom": 0, "magnetic_order": "antiferromagnetic"}, "notes_on_the_results": {"notes": ["By Löwdin's projections, Mn's d orbitals hold 5.20 electrons, and dxy + dx²−y² − (dxz + dyz)/2 − dz² is 0.00, with z along the axis of Vzz. These counts move charge from anions to cations, so they compare only between sites with like neighbours, and to about 0.03 electron. A positive imbalance makes Vzz more positive, but uneven p orbitals, which aren't counted, often outweigh it."]}, "run_times": {"this_property": ["r²SCAN+U single point with electric field gradients (30 atoms, 144 k-points, spin-polarised): 53 s on 16 vCPUs (Intel Xeon).", "r²SCAN+U single point (30 atoms, 144 k-points, spin-polarised): 81 s on 16 vCPUs (Intel Xeon).", "Together these used 36 vCPU-minutes."]}}